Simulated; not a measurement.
{"film": "amorphous In–Ga–Zn oxide (In:Ga:Zn = 1:1:2)", "atoms_in_a_cell": {"In": 18, "Ga": 18, "Zn": 36, "O": 90}, "method": "Plane-wave PAW calculations in our DFT code, on periodic amorphous cells of about 72 metal atoms, which a learned potential quenched and r²SCAN relaxed. The other methods are single points there, and the nuclei are at rest. DD-PBE0 has 1/ε∞ of exact exchange, and HISS is a double range-separated hybrid. DD-RSH-CAM has Thomas and Fermi's range here, counting the d shells, which isn't fitted to ε(q) as the published method's is. In the gaps that share is 0.28 and that range 1.28 Å⁻¹, while for ε∞ DD-PBE0's share is 1.11 over r²SCAN's ε∞ of the cell. The structures are from the one k-point (¼, ¼, ¼), and the levels and masses from a 2×2×2 mesh that includes Γ. Permittivities are by perturbation theory, with the field on a shifted 2×2×2 mesh. The middle of the smooth cutoff is at 540 eV, or 510 in the hybrids and 570 in TASK, and the ageing's trials were at 330.", "film's_making": "The film is modelled by 8 cubic, periodic and stoichiometric cells of 162 atoms, with no surface and no hydrogen of their own. A learned potential cooled each from a melt, at 30 K/ps from 1,900 to 700 K, at no pressure. Most compositions were cooled more slowly, but those like this one then tend to crystallise. r²SCAN relaxed the cells to zero pressure, though a cube keeps a shear stress of about 1 GPa, and aged them: it put a vacancy (neutral, and +2) or a proton at each O, or a hydride beside each metal atom, relaxed, undid that and relaxed again, and kept any form that was over 0.04 eV lower with no O–O or metal–metal bond. A wider search can still find lower ones. A sputtered or ALD film isn't made so, and its structure may differ.", "definitions": "The gap is from the highest filled level to the lowest empty one. The former is a localised tail state, so it isn't a Tauc gap. An edge's zero is the electrostatic potential within 0.5 Å of the O nuclei, less the free atom's, as a mean. It depends on the PAW datasets, so only changes between films in one method mean anything. Those aren't band offsets, since the zero moves with O's neighbours, as a core level does. The mass is the mean of three at the conduction band's minimum, with no carriers. The ions' part is harmonic and at fixed strain, and one soft mode can raise it greatly, so a film's is its cells' median. A metal atom is bonded to each O within 2.65 Å for In, 2.4 for Ga and 2.5 for Zn. The number of atoms that a state is spread over is the inverse of the sum of their shares' squares. Bragg strength is the mean of the three largest |⟨exp(ik·r)⟩|², and crystal-like atoms are counted by Steinhardt's q₆, each for the more ordered of the cations and the anions. A cell that passed 0.35 or 25% was dropped.", "known_errors": "In one cell of InGaZnO₄, Γ alone gave gaps within 0.05 eV (1.1%) of this mesh's in r²SCAN, TASK, HSE06, PBE0, DD-RSH-CAM and G₀W₀, and finer meshes raised r²SCAN's ε∞ by 0.4%. G₀W₀'s gap there, at Γ, was 21% wider from HSE06 than from r²SCAN. Before any ageing, eight cells of InGaZnO₄ that were three times as large had mean gaps at Γ 11 ± 4% narrower in r²SCAN and 7 ± 2% in HSE06 than eight of this size (with standard errors). So the gap isn't converged in size, probably since a larger cell holds a deeper tail state. In r²SCAN those cells were 1.3 ± 0.8% denser, and their mean bonds 0.1 to 0.2% longer. For ten cells drawn at random across the films, r²SCAN in VASP (at 600 eV, with its own PAW datasets) gave gaps at Γ 1.2 to 2.7% narrower than our DFT code's, and pressures of 0.8 to 1.1 GPa, which our DFT code's stiffnesses turn into 0.8 to 1.2% more volume. With harder datasets, at 750 eV and Γ alone, one of them had −0.6 GPa.", "lab_check": "Against measured films, r²SCAN's densities of InGaZnO₄, In₂O₃ and Ga₂O₃ were 2.3% off and the peaks of six bond lengths 0.9% (root mean squares), within our bars of 5 and 2%. Ten measured gaps, of eight compositions from In:Ga:Zn 1:0:1 to Ga₂O₃, were compared with the nearest of ours. On average HSE06's were 21% too narrow, which misses our bar of 15%, r²SCAN's 56%, TASK's 25% and those of G₀W₀ on r²SCAN 6%, while HISS's were 8% too wide, DD-PBE0's 9% and DD-RSH-CAM's 34%. A measured gap is an extrapolated onset, which leaves out the tail states that set these. HSE06's changes with composition were off by 18% of the measured changes (0.14 eV), within our bar of 50%. With no bar set, for InGaZnO₄ and Ga₂O₃ the root of DD-PBE0's ε∞ was 3 to 5% under the refractive index at 620 to 980 nm, and that ε∞ with the ions' part was 1 and 10% over the static permittivity. The masses and edges weren't checked.", "cell": 6, "structure_in_r²SCAN": {"cube's_side_Å": 12.801, "positions_Å": ["In 10.048 0.069 4.794", "In 12.265 5.278 6.116", "In 11.183 2.254 10.445", "In 5.793 8.445 10.176", "In 9.664 4.843 4.048", "In 1.676 8.550 10.034", "In 9.012 5.081 12.206", "In 1.498 3.050 11.026", "In 3.785 10.809 9.232", "In 11.858 10.192 4.739", "In 3.804 2.234 8.989", "In 1.593 10.079 2.739", "In 1.534 7.733 5.777", "In 10.340 2.079 1.999", "In 6.261 6.188 2.270", "In 9.141 7.522 9.578", "In 4.115 8.585 0.097", "In 0.975 10.457 12.306", "Ga 2.429 2.985 5.872", "Ga 4.402 11.602 3.765", "Ga 12.348 12.563 2.544", "Ga 2.603 0.555 1.943", "Ga 7.486 12.548 6.920", "Ga 6.254 11.169 12.077", "Ga 12.412 7.074 3.120", "Ga 8.189 9.791 4.808", "Ga 4.234 8.321 3.667", "Ga 3.611 5.671 10.576", "Ga 12.337 2.315 4.873", "Ga 9.613 7.846 6.079", "Ga 7.603 3.204 1.480", "Ga 4.446 3.337 3.311", "Ga 5.851 3.034 11.697", "Ga 8.571 0.472 12.429", "Ga 11.319 10.463 9.996", "Ga 6.735 0.893 4.049", "Zn 9.383 4.964 7.178", "Zn 3.748 7.868 8.049", "Zn 11.729 5.282 1.177", "Zn 6.782 6.690 5.263", "Zn 4.384 0.336 6.589", "Zn 5.136 0.972 1.386", "Zn 3.297 12.714 11.440", "Zn 5.990 0.198 9.863", "Zn 0.516 2.573 0.900", "Zn 11.858 12.793 7.474", "Zn 6.867 9.293 7.412", "Zn 11.448 5.102 9.593", "Zn 9.748 2.360 6.968", "Zn 3.483 4.767 0.567", "Zn 6.326 5.752 11.307", "Zn 0.884 10.376 7.548", "Zn 7.015 3.941 5.163", "Zn 11.347 9.990 1.755", "Zn 1.144 0.050 9.396", "Zn 1.416 7.307 0.262", "Zn 11.658 0.125 12.277", "Zn 9.199 0.227 9.352", "Zn 8.558 3.666 9.642", "Zn 1.851 5.415 8.155", "Zn 9.863 10.517 7.327", "Zn 8.931 11.689 2.311", "Zn 9.574 7.425 1.618", "Zn 6.361 9.578 2.213", "Zn 6.573 5.960 8.244", "Zn 11.236 7.853 11.788", "Zn 12.613 2.851 7.947", "Zn 7.415 8.140 12.637", "Zn 11.944 7.906 8.249", "Zn 1.599 12.597 5.406", "Zn 4.276 5.564 5.641", "Zn 9.201 10.108 12.164", "O 4.882 11.614 10.857", "O 6.084 2.467 0.659", "O 7.307 7.942 8.721", "O 5.131 9.324 8.290", "O 12.361 1.123 9.032", "O 1.947 3.649 0.130", "O 10.074 8.544 7.720", "O 10.742 11.337 3.198", "O 12.670 9.532 9.109", "O 0.867 0.995 1.977", "O 10.299 8.976 0.603", "O 10.494 11.600 8.796", "O 6.107 5.254 6.486", "O 3.646 2.162 6.967", "O 10.659 6.380 2.885", "O 0.172 9.224 6.194", "O 7.455 12.482 8.724", "O 2.988 6.465 12.276", "O 8.974 0.652 6.437", "O 7.650 7.800 1.703", "O 11.035 0.290 1.251", "O 11.446 1.183 3.709", "O 1.970 11.400 10.599", "O 7.839 10.344 3.186", "O 3.099 6.664 6.702", "O 11.181 4.369 7.725", "O 3.478 12.147 5.262", "O 10.157 6.173 5.797", "O 2.521 6.766 9.426", "O 5.437 2.053 10.217", "O 5.205 6.321 9.606", "O 1.025 12.254 7.384", "O 8.675 11.592 0.436", "O 9.490 2.160 8.909", "O 12.675 1.777 11.898", "O 7.351 4.009 11.115", "O 3.710 1.826 2.686", "O 4.839 7.851 1.966", "O 7.720 8.230 5.823", "O 8.463 0.471 3.473", "O 7.957 10.713 6.494", "O 12.798 3.745 9.781", "O 0.369 6.675 7.449", "O 0.388 6.469 1.578", "O 10.526 6.328 0.090", "O 11.626 3.974 4.595", "O 3.695 9.059 10.781", "O 8.166 6.814 11.325", "O 11.589 1.757 6.487", "O 0.528 11.623 4.031", "O 2.464 9.441 8.239", "O 9.936 0.574 11.168", "O 4.725 4.530 11.765", "O 4.672 4.742 2.131", "O 0.383 6.456 4.634", "O 9.964 9.183 4.899", "O 11.155 6.937 9.860", "O 4.375 12.708 8.469", "O 11.027 11.560 6.121", "O 6.194 2.714 3.881", "O 8.779 2.071 0.514", "O 8.815 3.689 5.828", "O 10.075 9.251 10.660", "O 3.521 4.008 4.788", "O 0.396 8.410 11.708", "O 3.554 0.522 0.358", "O 7.260 9.723 11.359", "O 8.905 3.318 2.828", "O 5.469 10.248 0.641", "O 7.567 5.544 3.917", "O 8.404 5.433 8.710", "O 7.541 4.971 0.931", "O 6.216 0.340 5.763", "O 2.887 4.136 9.619", "O 2.424 1.310 10.247", "O 5.158 9.913 3.873", "O 12.476 8.935 3.083", "O 6.915 0.086 11.755", "O 12.030 11.247 11.473", "O 5.071 6.880 4.407", "O 2.202 9.199 0.801", "O 2.995 11.632 2.553", "O 10.185 4.083 10.821", "O 11.728 3.470 1.445", "O 5.697 12.674 2.918", "O 2.485 8.665 4.073", "O 5.689 7.465 12.060", "O 1.197 3.974 6.900", "O 1.294 1.783 5.052", "O 0.182 11.056 1.367"], "greatest_shear_stress_from_being_held_cubic_GPa": 0.9}, "network_in_r²SCAN": {"percent_of_atoms_by_their_number_of_bonds": {"In": {"5": 44, "6": 56}, "Ga": {"4": 89, "5": 6, "6": 6}, "Zn": {"4": 81, "5": 19}, "O": {"3": 39, "4": 60, "5": 1}}, "bonds'_quartiles_Å": {"In–O": [2.108, 2.159, 2.229], "Ga–O": [1.84, 1.864, 1.895], "Zn–O": [1.939, 1.997, 2.051]}, "percent_of_linked_polyhedra_that_share": {"a corner": 79, "an edge": 21, "a face": 0}, "radius_of_a_cell's_widest_void_to_the_nuclei_Å": 2.8, "Bragg_strength": 0.21, "percent_of_crystal-like_atoms": 8, "mean_Bader_charges_e": {"In": 1.94, "Ga": 1.94, "Zn": 1.3, "O": -1.3}}, "edge_states_in_HSE06": {"highest_filled": {"atoms_that_it_is_spread_over": 14, "percent_on": {"In": 2, "Ga": 1, "Zn": 13, "O": 85}}, "lowest_empty": {"atoms_that_it_is_spread_over": 139, "percent_on": {"In": 18, "Ga": 10, "Zn": 23, "O": 49}}}, "values": {"gap, in eV": {"r²SCAN": 1.37, "TASK": 2.35, "HSE06": 2.51, "HISS": 3.43, "DD-PBE0": 3.5, "DD-RSH-CAM": 4.32, "G₀W₀ on r²SCAN": 2.97}, "valence edge against a reference at the O atoms, in eV": {"r²SCAN": -10.16, "TASK": -10.67, "HSE06": -11.0, "HISS": -12.04, "DD-PBE0": -11.64, "DD-RSH-CAM": -12.49}, "conduction edge against a reference at the O atoms, in eV": {"r²SCAN": -8.79, "TASK": -8.32, "HSE06": -8.49, "HISS": -8.61, "DD-PBE0": -8.14, "DD-RSH-CAM": -8.17}, "electron's effective mass, in m₀": {"r²SCAN": 0.241, "TASK": 0.305, "HSE06": 0.272}, "optical permittivity ε∞": {"r²SCAN": 3.99, "DD-PBE0": 3.54}, "ions' part of the static permittivity": {"r²SCAN": 7.3}, "density, in g/cm³": {"r²SCAN": 5.63}, "mean In–O bond, in Å": {"r²SCAN": 2.179}, "mean Ga–O bond, in Å": {"r²SCAN": 1.874}, "mean Zn–O bond, in Å": {"r²SCAN": 2.007}, "mean number of bonds of In": {"r²SCAN": 5.56}, "mean number of bonds of Ga": {"r²SCAN": 4.17}, "mean number of bonds of Zn": {"r²SCAN": 4.19}, "mean number of bonds of O": {"r²SCAN": 3.62}}, "ageing_in_r²SCAN": {"trials": 364, "of_which_lowered_the_cell": 1, "lower_forms_taken": 1, "each_cell's_fall_in_energy_eV": [0.07], "like_trials_afterwards_at_random_sites": 24, "falls_of_over_0.04_eV_in_those": []}, "note_on_the_runs": "A run of the ageing, or of its test, holds dozens to hundreds of relaxations, of which only the longest gives the steps and atoms below. A figure in a warning there is one run's.", "run_times": ["anneals by molecular dynamics, and relaxations with a learned potential, and not DFT, 5 runs (162 atoms): 123 to 1,066 s each on one shared H100.", "r²SCAN relaxation of the atoms and the volume, in our DFT code, 2 runs (162 atoms): 10 to 15 s each on one H200.", "r²SCAN relaxations that age the cell, in our DFT code, 2 runs (161 to 163 atoms): 116 to 1,212 s each on one H200.", "permittivities by perturbation theory, in r²SCAN and then DD-PBE0, in our DFT code (162 atoms): 158 s on one H200.", "single points in r²SCAN, TASK, HSE06, HISS, DD-PBE0, DD-RSH-CAM, with the search for lower states, in our DFT code (162 atoms): 169 s on one H200.", "G₀W₀ on r²SCAN, in our DFT code (162 atoms): 36 s on one H200.", "effective masses by perturbation theory, in r²SCAN, TASK and HSE06, in our DFT code (162 atoms): 21 s on one H200.", "r²SCAN relaxations that test the cell's ageing, in our DFT code (161 atoms): 91 s on one H200."]}